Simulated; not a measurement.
{"formula": "Sr2InN", "space_group": "Cmcm", "property": "orbital make-up of the electronic states", "method": {"name": "r²SCAN+rVV10, with Löwdin's projections of the states", "program": "our DFT code", "known_error": "In our tests on 61 crystals, our DFT code and VASP agreed within 0.05 eV on a centre and 1 point on a share nine times in ten, but another choice of orbitals often changes a share by 10 to 60% of itself, and typically moves a centre by 0.1 eV, or by 0.3 for an early metal's d and 0.7 for a metal's p."}, "notes": ["Our DFT code projects the states on free atoms' orbitals, made orthogonal by Löwdin's method, and our own script averages over energy, so counts and shares are approximate.", "A shell's centre is the mean energy of the middle 80% of its filled states, over all its element's atoms, and its marks are the means around their 10% and 90% points. Its count includes its share of the bonds, so a formally empty shell has one too.", "What a shell has below the lowest energy that is counted, as in the 2s bands of N, O and F, is left out, so its count can be short.", "Energies are from the Fermi level, and states are counted down to −12 eV, or −17 for In 5s. A shell may have gaps between its marks, so its centre is a mean and needn't be a level. Weight in a distant band can pull a mark far out, and the centre too.", "Densities of states are of both spins, and are converged to about 5%, except beside narrow peaks and in dips. Those at the Fermi level are averaged over about 0.1 eV, so beside a steep edge they take in its tail.", "The rest of the states lies in shells that aren't named, such as most elements' outer s, or in no orbital, as between the atoms. Most metals' empty p shells aren't projected on, so their neighbours' counts and shares take in part of that weight.", "The empty d shell of Sr is projected on for the shares, and not for the counts.", "The d shell of Sr is wide enough to take in part of the neighbours' states, so its weight at the Fermi level can be too high.", "These states are calculated without spin–orbit coupling, which would split In 5p."], "structure": {"cell": {"a": 3.689, "b": 21.154, "c": 5.256}, "sites": [["Sr", "4c", 0, 0.1166, 0.25], ["Sr", "4c", 0, 0.283, 0.25], ["In", "4c", 0, 0.4645, 0.25], ["N", "4c", 0, 0.6981, 0.25]], "relaxed_in": "r²SCAN+rVV10", "starting_structure": "a calculated one, made by putting other elements into a structure from the Materials Project or the Crystallography Open Database and relaxing it with the learned potential PET-OMat"}, "values": {"filled_shells": {"In 5s": {"electrons_per_atom": 1.4, "centre_eV": -5.01, "lower_mark_eV": -6.8, "upper_mark_eV": -2.4}, "In 5p": {"electrons_per_atom": 2.3, "centre_eV": -1.46, "lower_mark_eV": -5.0, "upper_mark_eV": -0.2}, "N 2p": {"electrons_per_atom": 4.8, "centre_eV": -0.92, "lower_mark_eV": -1.7, "upper_mark_eV": -0.5}}, "states_at_the_fermi_level_per_eV_per_atom": 0.37, "mean_states_per_eV_per_atom_in_ranges_from_the_fermi_level": {"−1.5 to 0 eV": 1.08, "−0.3 to 0 eV": 0.42, "0 to 0.3 eV": 0.23, "0 to 1.5 eV": 0.19}, "shares_at_the_fermi_level_percent": {"In 5p": 53, "Sr 4d": 25, "N 2p": 16, "In 5s": 2, "the rest": 5}, "states_at_the_fermi_level_per_eV_per_atom_of_its_element": {"Sr 4d": 0.18, "In 5s": 0.027, "In 5p": 0.77, "N 2p": 0.23}}, "ground_state": {"method": "r²SCAN+rVV10", "program": "our DFT code", "energy_above_hull_meV_per_atom": 20, "magnetic_order": "none"}, "notes_on_the_results": {"notes": ["Within 1.5 eV of the Fermi level the density of states, per eV and atom and averaged over about 0.1 eV, is highest (2.15) at −0.70 eV. It stays above half of that from −0.93 to −0.43 eV. Within 1.5 eV of the Fermi level it is lowest (0.14) at +0.35 eV."]}, "run_times": {"this_property": ["Our DFT code, r²SCAN+rVV10 single point with density of states, 2 runs (8 atoms, 700 k-points, 4,212-point k-mesh for the density of states): 37 to 45 s each on 16 vCPUs (AMD EPYC).", "Of these, the runs added for the analysis of the shells (methods run: r²SCAN+rVV10) used 12 vCPU-minutes.", "Of these, the runs added for the analysis of the Fermi level (methods run: r²SCAN+rVV10) used 9.9 vCPU-minutes.", "A calculation may also rest on runs that weren't added for it."]}}